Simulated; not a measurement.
{"formula": "CaBr2", "space_group": "P4_2/mnm", "property": "large polarons", "method": {"name": "r²SCAN+rVV10, by Fröhlich's model and Feynman's solution of it, from the band masses, the Born charges and the vibrations at Γ, with the response to a field in r²SCAN", "program": "dft", "known_error": "In our tests on six simple semiconductors and halides, the electrons' coupling lay within 20% of the value that follows from measurements in five (listed by Devreese, arXiv:cond-mat/0004497) and was half of it in CuCl (whose measured phonon we took from memory), and holes, edges of d or f bands and compounds of Pb, Bi or Po weren't tested."}, "notes": ["Spin–orbit coupling is left out. Where an edge is made of the levels of Br, other than s levels, it can change that carrier's mass severalfold, and the other values change with the mass.", "Masses are in electron masses, at the polar phonons' energy from each band edge, and α is the Fröhlich coupling. The model leaves out short-range forces, which can trap a carrier whatever its α.", "The remaining notes are on the crystal's structure and ground state.", "A measured crystal that otherwise matches it is reported with a distortion to a lower symmetry, which the calculated one lacks.", "A real form can lie above another if it is made at high pressure or temperature. DFT can also misrank two forms, as r²SCAN puts rutile above anatase, and hcp Co above bcc.", "The gap of a halide in r²SCAN+rVV10 is typically 25 to 35% too narrow, by our tests."], "caution": "Some of these results are doubtful; see the notes after them.", "structure": {"cell": {"a": 6.761, "c": 4.334}, "sites": [["Ca", "2a", 0, 0, 0], ["Br", "4f", 0.3013, 0.3013, 0]], "relaxed_in": "r²SCAN+rVV10", "starting_structure": "a calculated one from the Materials Project"}, "values": {"electron_frohlich_coupling": null, "electron_polaron_binding_meV": null, "electron_polaron_mass_m_e": null, "hole_frohlich_coupling": null, "hole_polaron_binding_meV": null, "hole_polaron_mass_m_e": null, "mean_longitudinal_polar_phonon_meV": null}, "ground_state": {"method": "r²SCAN+rVV10", "program": "dft", "energy_above_hull_meV_per_atom": 12, "magnetic_order": "none"}, "notes_on_the_results": {"notes": ["A vibration at Γ is imaginary, at 21i cm⁻¹, so the crystal would distort. That vibration's kinetic energy is 100% Br.", "ε∞ is 3.01. What follows is for the undistorted crystal, and leaves out any vibration that stays imaginary with the long wave's own field. By the others, 1/ε∞ − 1/ε₀, as a mean over directions, is 0.184. The longitudinal polar modes that screen most lie between 8 and 32 meV. One mean stands for them only roughly. Of all this, only ε∞ counts as a value.", "Electrons, at Γ: the conductivity mass is 0.78, and α uses ⟨√m⟩² = 0.81. Summed over the polar modes, α is 4.10, and with a mean phonon of 24 meV the length √(ħ/2mω) is 14.0 Å. The polaron is bound by 105 meV, and its mass is 2.1. None of these numbers for the electrons counts as a value, since the crystal would distort.", "Holes, at Γ: the conductivity mass is 1.6, and α uses ⟨√m⟩² = 1.6. Summed over the polar modes, α is 5.73, and with a mean phonon of 25 meV the length √(ħ/2mω) is 9.8 Å. The polaron is bound by 156 meV, and its mass is 9.8. The polaron's binding and mass are unsure, since so strongly coupled a carrier may well trap itself and hop, which a large polaron's model doesn't describe. None of these numbers for the holes counts as a value, since the crystal would distort.", "The remaining notes are on the crystal's structure and ground state.", "The crystal lies 12 meV per atom above another structure of this formula, one from Alexandria in space group R-3m.", "Another structure of this formula, a measured one (COD 4031227) in space group Pnnm, lies 6 meV per atom below the crystal."]}, "run_times": {"this_property": ["r²SCAN+rVV10 finite-difference Γ-point phonons with their ground state (6 atoms, 48 k-points): 7 s on 16 vCPUs (Intel Xeon).", "r²SCAN DFPT permittivity and Born charges with their ground state (6 atoms, 48 k-points, further k-points of its own for the field's response): 13 s on 4 vCPUs (AMD EPYC).", "r²SCAN+rVV10 single point with band energies (6 atoms, 48 k-points, bands at 49 k-points): 10 s on 4 vCPUs (Intel Xeon).", "Together these used 3.4 vCPU-minutes."]}}